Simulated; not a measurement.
{"fragment": "EtCp", "formula": "C7H9", "abbreviations": {"EtCp": "ethylcyclopentadienyl, C7H9"}, "face": "Rh(211)", "about": "Part of a network of reactions for the thermal atomic layer deposition of Rh on itself. The slab was cut from the crystal at rev-vdW-DF2's lattice (a = 3.811 Å), and is 8.4 Å thick, with its lowest 50% of atoms held. It has (111) terraces three atoms wide, between (100) steps. In rev-vdW-DF2's tests of this slab with Cl, CO and an adatom, a finer k-mesh than the energies' moved an energy of adsorption by up to 0.02 eV (1.3%), a wider cell (where the site was the same) by 0.006 eV (0.4%), and more held layers by 0.03 eV (1.7%), where the percentages are of those energies' mean size. The clean slab has no moment in rev-vdW-DF2, but r²SCAN+rVV10 has a magnetic state that is 2 meV an atom lower, which isn't used.", "method": "Plane-wave PAW DFT. rev-vdW-DF2 made the structures and vibrations, from starts that learned potentials proposed, and r²SCAN+rVV10, optB88-vdW and RPBE are single points on those structures. optB88-vdW is close kin to rev-vdW-DF2, so their agreement shows little, and RPBE has no dispersion, so it binds large fragments too weakly. A star marks what is adsorbed. Each fragment is alone in its cell on a clean face, where a film that grows is crowded and rough. Energies are electronic, with no zero-point energy unless they say so. The slab is Rh72, with its lowest 36 atoms held, in a cell of 1.07 nm² by 25 Å, with a dipole correction. Its k-mesh is 2×2 shifted for structures and 3×3 for energies, which are extrapolated from a Gaussian smearing of 0.2 eV. Each energy had a search for lower electronic states. rev-vdW-DF2's also tested for a magnet, and the other methods have spin only where it found one. Free molecules and solids were relaxed in rev-vdW-DF2 too, in cells and meshes of their own, and each method has one cutoff for them and the slab. Atoms count as bonded within 1.22 times the sum of their covalent radii plus 0.1 Å, and hollows of different stacking aren't told apart. Wavenumbers are with the slab held still, so by the reduced mass the stretch of a bond to one of its atoms is too low, by up to about half where that atom is much the lighter.", "search": "The learned potential PET-MAD relaxed 112 starts, which were made by docking it at random sites. It then tried 96 changes to the lowest. Another learned potential relaxed 144 more starts. DFT relaxed 5 of the proposed structures.", "known_errors": ["Against 9 binding energies of H, O and small molecules on Ru, Rh and Ir, derived from measurements, the mean absolute error was 0.33 eV (29% of the mean size) in rev-vdW-DF2, 0.49 (43%) in r²SCAN+rVV10, 0.33 (29%) in optB88-vdW and 0.29 (25%) in RPBE. In rev-vdW-DF2, all of them were too strong. RPBE's error is mostly that of NH₃ and two alkanes, which it binds too weakly or not at all. In rev-vdW-DF2, 7 differences between them of over 0.2 eV (0.61 on average) were 25% off, and 100% had the right sign. So rev-vdW-DF2 missed our pass mark (0.2 eV and 25%, with differences under 50% off and 85% right in sign). Trends between faces are barely tested. No measured case had a halogen, a precursor or a large ligand, or was on Mo or a compound.", "A random 75 early fragments were searched again, about three times as hard and from another seed. In rev-vdW-DF2 that found a state over 0.1 eV lower (3% of a mean formation energy) in 6 of them, by at most 0.8 eV. The larger ones among them had had about 50 to 65 starts on PET-MAD, where later ones have 112."], "first_starts_that_became_something_else_on_PET-MAD": {"cyclo[C(CH2CH3)CCHCHCH]* + H*": 7, "cyclo[C(CH2CH3)CHCCHCH]* + H*": 3}, "formation_energy_eV": {"reaction": "7 CH4(g) → (EtCp)* + 9.5 H2(g)", "rev-vdW-DF2": 4.4, "r²SCAN+rVV10": 4.97, "optB88-vdW": 4.45, "RPBE": 6.85, "range": "2.45 eV, 47% of their mean size (0.57 eV without RPBE)", "signs": "agree"}, "in_rev-vdW-DF2": {"bonded": "C to 1 Rh (×5)", "bonds_to_the_slab_Å": {"C8–Rh(s)": [2.2], "C9–Rh(s)": [2.2], "C11–Rh(s)": [2.17], "C13–Rh(s)": [2.17], "C15–Rh(s)": [2.17]}, "own_bonds_Å": {"C1–C5": 1.52, "C5–C8": 1.51, "C8–C9": 1.47, "C9–C11": 1.43, "C11–C13": 1.48, "C8–C15": 1.44, "C13–C15": 1.48}, "bader_charge_e": -0.13, "bader_charges_e": {"C1": 0.02, "C5": 0.07, "C8": -0.07, "C9": -0.1, "C11": -0.09, "C13": -0.09, "C15": -0.1}, "work_function_eV": {"clean": 5.15, "with_it": 4.29}, "d_band_centre_of_the_bonded_atoms_when_clean_eV": -1.68, "largest_move_of_a_slab_atom_Å": 0.14, "wavenumbers_cm-1": "59 74 94 124 155 226 258 312 359 378 418 564 587 606 735 752 765 774 817 856 869 928 950 974 1022 1023 1048 1131 1183 1237 1248 1270 1317 1325 1339 1388 1411 1419 1430 2732 2889 2935 2975 3018 3033 3078 3080 3093", "poses_and_their_eV_above_it_on_the_structures_mesh": [["C to 1 Rh (×5)", 0.0], ["C to 1 Rh (×5)", 0.14], ["C to 1 Rh (×4); C to 2 Rh", 0.19], ["C to 1 Rh (×4)", 0.2]], "structure_Å": "C1 0.00 0.00 2.90; H2 -0.38 -0.94 3.33; H3 0.36 -0.21 1.86; H4 0.88 0.31 3.47; C5 -1.06 1.10 2.88; H6 -1.33 1.35 3.93; H7 -0.64 2.02 2.45; C8 -2.34 0.76 2.15; C9 -3.47 1.70 2.13; H10 -3.43 2.68 2.61; C11 -4.67 0.96 1.86; H12 -5.68 1.26 2.17; C13 -4.32 -0.45 1.58; H14 -4.99 -1.27 1.86; C15 -2.86 -0.55 1.85; H16 -2.39 -1.49 2.13; Rh(s) -2.00 0.27 0.04; Rh(s) -4.11 2.00 0.05; Rh(s) -4.43 -0.56 -0.58"}, "run_times": ["a search for a fragment's poses with the learned potential PET-MAD (88 atoms): 844 s on 16 vCPUs (Intel Xeon).", "relaxations with a learned potential, and not DFT (88 atoms): 25 s on one shared H100.", "rev-vdW-DF2 relaxation of a slab, 6 runs (72 to 88 atoms): 34 to 407 s each on 16 vCPUs (AMD EPYC, Intel Xeon).", "rev-vdW-DF2 single point on a slab, with a search for lower electronic states, 3 runs (72 to 88 atoms): 25 to 803 s each on 16 vCPUs (AMD EPYC, Intel Xeon).", "r²SCAN+rVV10 single point on a slab, with a search for lower electronic states, 2 runs (72 to 88 atoms): 122 to 168 s each on 16 vCPUs (AMD EPYC).", "optB88-vdW single point on a slab, with a search for lower electronic states, 2 runs (72 to 88 atoms): 38 to 55 s each on 16 vCPUs (AMD EPYC).", "RPBE single point on a slab, with a search for lower electronic states, 2 runs (72 to 88 atoms): 29 to 80 s each on 16 vCPUs (AMD EPYC, Intel Xeon).", "rev-vdW-DF2 force constants of an adsorbate by finite differences in the DFT code, 3 runs (88 atoms): 564 to 687 s each on 16 vCPUs (AMD EPYC)."]}